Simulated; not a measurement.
{"step": "RuOF4* → RuOF3* + F*", "covered_by": "Al*, 14 in the cell, or 13.8 a nm²", "face": "Ru(0001)", "about": "Part of a network of reactions for the thermal atomic layer deposition of Ru on itself. The slab was cut from the crystal at rev-vdW-DF2's lattice (a = 2.711, c = 4.276 Å), and is 6.4 Å thick, with its lowest 50% of atoms held. In rev-vdW-DF2's tests of this slab with Cl, CO and an adatom, a finer k-mesh than the energies' moved an energy of adsorption by up to 0.01 eV (0.5%), a wider cell (where the site was the same) by 0.01 eV (0.6%), and more held layers by 0.07 eV (3.3%), where the percentages are of those energies' mean size.", "method": "Plane-wave PAW DFT in our DFT code. rev-vdW-DF2 made the structures and vibrations, from starts that learned potentials proposed, and r²SCAN+rVV10, optB88-vdW and RPBE are single points on those structures. optB88-vdW is close kin to rev-vdW-DF2, so their agreement shows little. RPBE has no dispersion, so it binds large fragments too weakly, to the slab and to each other. A star marks what is adsorbed. Energies are electronic, with no zero-point energy unless they say so. PET-MAD ran with D3 dispersion. The slab is Ru64, with its lowest 32 atoms held, in a cell of 1.02 nm² by 25 Å, with a dipole correction. Its k-mesh is 2×2 shifted for structures and 3×3 shifted for energies, which are extrapolated from a Gaussian smearing of 0.2 eV. Each energy had a search for lower electronic states. rev-vdW-DF2's also tested for a magnet, and the other methods have spin only where it found one. In a bond or a structure the slab's atoms are marked (s) and the layer's (l), and z is from the slab's highest atom under the layer alone. Atoms count as bonded within 1.22 times the sum of their covalent radii plus 0.1 Å, and hollows of different stacking aren't told apart. Wavenumbers are with the slab held still, so by the reduced mass the stretch of a bond to one of its atoms is too low, by up to about half where that atom is much the lighter. The layer is held still too, so the stretch of a heavy atom's bond to one of its light atoms can be several times too low. The layer serves as the surface. Its atoms stay near their places in the lowest arrangement found in which all touch the slab, and none of the slab's moves by over about 1.8 Å. Each energy is taken against that layer alone. Whatever the equation names is added to the whole layer. Whether such a layer would form, or last at a process's temperature, isn't tested here. Each reactant and product is at its lowest found, in a cell of its own with the whole layer.", "the_layer_alone_in_rev-vdW-DF2": {"copies_by_their_bonds": {"Al to 3 Ru": 14}, "contacts_of_bonding_length_between_copies": {"Al–Al": 36}}, "search": "The learned potential PET-MAD began 18 scans and 40 guesses with the bonds half made, and refined the lowest. DFT tried 4 of its lowest paths, and a lower one may exist. Moves between sites are taken to be faster than the step.", "known_errors": ["Against 15 barriers of small molecules on Ru, Rh, Ir and NiAl, derived from measurements (three are those of functionals that match molecular beams, one of them RPBE), the mean absolute error was 0.41 eV (46% of the mean size) in rev-vdW-DF2, 0.50 (55%) in r²SCAN+rVV10, 0.35 (39%) in optB88-vdW and 0.16 (18%) in RPBE. On average rev-vdW-DF2 put the 7 from the gas 0.56 eV (77%) too low, the 5 splittings on the surface 0.29 eV (31%) too low and the 3 recombinations 0.28 eV (22%) too high. In rev-vdW-DF2, 29 differences between them of over 0.2 eV (0.87 on average) were 58% off, and 86% had the right sign. So rev-vdW-DF2 missed our pass mark (0.2 eV and 25%, with differences under 50% off and 85% right in sign). RPBE met it. Trends between faces are barely tested. No measured case had a halogen, a precursor or a large ligand, or was on Mo or a silicide.", "In all 26 whole reactions that were checked against tabulated enthalpies (of metal halides, carbonyls and RuO₄), all four methods put the way from the gaseous precursor to the film too far uphill, by a mean 1.6 to 1.9 eV a molecule (47% to 57% of the mean size). Their spread doesn't show this error, and how it's shared among the steps is unknown.", "That check is of clean faces. Among spectators only two values were checked, water's binding among O on Ru and CO's barrier to burning among O on Rh (with 0.44 of a layer, against the measured 0.5), and the mean absolute error was 0.18 eV (20% of the mean size) in rev-vdW-DF2, 0.33 (37%) in r²SCAN+rVV10, 0.18 (21%) in optB88-vdW and 0.27 (30%) in RPBE. These are too few for a pass.", "A lower arrangement may exist. A fragment that is no step's reactant has seldom had such a start.", "Of 161 random states and tops on covered faces, a search twice as long from another seed found one lower by over 0.1 eV for 29 (18%), by 1.12 eV at most, and only a higher one for 25. It found one for 1 of the 2 that had none.", "In 14 random cases with no spin in the narrower cells, VASP's r²SCAN+rVV10 gave the saddles' heights over their two ends within 0.008 eV of this program's on average (1.0% of their mean size), and 0.04 eV at worst."], "outcome": "The top is a saddle that was converged on DFT's forces, with a negative curvature along its mode. DFT relaxations from its two sides gave the structures before and after it. Those could stop at 0.05 eV/Å, so either may be a shelf and no true minimum.", "top_above_the_reactants_eV": {"covered": {"rev-vdW-DF2": 0.21, "r²SCAN+rVV10": 0.3, "optB88-vdW": 0.2, "RPBE": 0.25, "range": "0.10 eV, 42% of their mean size (0.10 eV without RPBE)"}, "clean": {"rev-vdW-DF2": 0.25, "r²SCAN+rVV10": 0.31, "optB88-vdW": 0.24, "RPBE": 0.14}}, "top_above_the_free_molecule_eV": {"covered": {"rev-vdW-DF2": -7.6, "r²SCAN+rVV10": -8.43, "optB88-vdW": -7.88, "RPBE": -6.1, "range": "2.33 eV, 31% of their mean size (0.83 eV without RPBE)", "signs": "agree"}, "clean": {"rev-vdW-DF2": -4.36, "r²SCAN+rVV10": -5.1, "optB88-vdW": -4.45, "RPBE": -2.84}}, "rise_of_the_top_from_the_clean_face_eV": {"rev-vdW-DF2": -3.24, "r²SCAN+rVV10": -3.34, "optB88-vdW": -3.43, "RPBE": -3.26, "range": "0.19 eV, 6% of their mean size (0.19 eV without RPBE)", "signs": "agree"}, "rates": {"about": "By transition-state theory, at kT/h over the highest in free energy of the top and the two sides, with no tunnelling, diffusion or count of equivalent paths. Where two fragments meet, a constant is per site, and is to be multiplied by both coverages. The adsorbate's atoms vibrate harmonically on a rigid slab, with imaginary modes and those under 50 cm⁻¹ raised to that, which understates the entropy of what is loosely bound. They leave out the layer's own vibrations and the entropy of its arrangements. The products apart have no energy here, so no rise to them is counted.", "°C": [200, 300, 400], "forward": {"rev-vdW-DF2_zero_point_change_to_the_top_eV": -0.03, "rev-vdW-DF2_prefactor_over_the_top_at_300_°C_per_s": "3.3e+12", "log10_rate_constant_per_s": {"rev-vdW-DF2": [10.5, 10.9, 11.2], "r²SCAN+rVV10": [9.6, 10.2, 10.5], "optB88-vdW": [10.6, 11.0, 11.2], "RPBE": [10.1, 10.5, 10.9], "range": [1.0, 0.8, 0.7], "range_without_RPBE": [1.0, 0.8, 0.7]}}, "from_the_gas": {"about": "Of an ideal gas that is trapped at every collision, and then either leaves or takes this step, on 15 sites a nm².", "collisions_per_site_and_s_at_10_Pa": [5800.0, 5300.0, 4900.0], "log10_chance_per_collision": {"rev-vdW-DF2": [0.0, 0.0, 0.0], "r²SCAN+rVV10": [0.0, 0.0, 0.0], "optB88-vdW": [0.0, 0.0, 0.0], "RPBE": [0.0, 0.0, 0.0], "range": [0.0, 0.0, 0.0], "range_without_RPBE": [0.0, 0.0, 0.0]}}}, "in_rev-vdW-DF2": {"apart": {"RuOF4*": "Ru to 4 Al; F to 1 Al (×3); O to 2 Al"}, "along_the_path": {"before": {"eV_against_the_top_on_the_structures_mesh": -0.02, "parting_Ru1–F5_Å": 2.2, "bonded": "Ru to 5 Al; F to 1 Al (×2); F to 2 Al; O to 2 Al"}, "top": {"eV_against_the_top_on_the_structures_mesh": 0.0, "parting_Ru1–F5_Å": 2.35, "bonded": "Ru to 5 Al; F to 1 Al (×2); F to 2 Al; O to 2 Al"}, "after": {"eV_against_the_top_on_the_structures_mesh": -1.63, "parting_Ru1–F5_Å": 2.88, "bonded": "Ru to 5 Al; F to 2 Al (×2); F to 1 Al; O to 2 Al"}}, "at_the_top": {"bonds_to_the_slab_Å": {"Ru1–Al(l)": [2.48, 2.57, 2.81, 2.83, 3.08], "F3–Al(l)": [1.79], "F4–Al(l)": [1.8], "F5–Al(l)": [1.92, 1.97], "O6–Al(l)": [1.8, 1.82]}, "own_bonds_Å": {"Ru1–F2": 1.91, "Ru1–F3": 2.15, "Ru1–F4": 2.18, "Ru1–F5": 2.35, "Ru1–O6": 2.07}, "bader_charge_e": -4.25, "bader_charges_e": {"Ru1": 0.34, "F2": -0.56, "F3": -0.8, "F4": -0.81, "F5": -0.93, "O6": -1.49}, "work_function_eV": {"the_layer_alone": 4.55, "with_it": 5.75}, "wavenumbers_cm-1": "158i 71 87 113 145 156 166 173 204 266 275 343 423 445 456 469 565 580", "structure_Å": "Ru1 0.00 0.00 3.45; F2 0.32 0.23 5.32; F3 -0.55 -2.03 3.87; F4 -2.10 0.32 3.92; F5 1.01 2.12 3.28; O6 2.01 -0.35 3.11; Al(l) 2.07 -1.75 1.99; Al(l) -0.41 2.41 2.02; Al(l) -2.07 0.32 2.12; Al(l) 2.16 1.11 2.04; Al(l) -0.67 -2.07 2.08"}}, "notes": ["Past the top further bonds part, to give RuOF2* + 2 F*, so the path doesn't end at the equation's products."], "doubts": ["Some of these results are doubtful; see the notes after them."], "notes_on_the_results": {"doubts": ["In rev-vdW-DF2 2 of 5 starts of RuOF4* didn't stay as they were. The lowest of those became RuF* + 3 F* + O*, 3.94 eV below the given state, which may be short-lived.", "On PET-MAD 101 of 112 starts of RuOF4* broke up, so it may split as it lands. Its state is only the lowest that stayed whole."]}, "run_times": ["a search for a fragment's layers with the learned potential PET-MAD (84 atoms): 786 s on 16 vCPUs (AMD EPYC).", "anneals by molecular dynamics, and relaxations with a learned potential, and not DFT (78 atoms): 122 s on one shared H100.", "relaxations with a learned potential, and not DFT (78 atoms): 1 s on one shared H100.", "rev-vdW-DF2 relaxation of a slab in our DFT code, 3 runs (78 atoms): 26 to 43 s each on 16 vCPUs (AMD EPYC).", "rev-vdW-DF2 single point on a slab in our DFT code, with a search for lower electronic states, 4 runs (78 to 84 atoms): 35 to 893 s each on 16 vCPUs (AMD EPYC, Intel Xeon).", "a search for a fragment's poses with the learned potential PET-MAD (84 atoms): 1,753 s on 16 vCPUs (AMD EPYC).", "a search for a step's saddles with the learned potential PET-MAD (84 atoms): 957 s on 16 vCPUs (AMD EPYC).", "rev-vdW-DF2 search for a saddle and its ends in our DFT code, with the learned potential PET-MAD choosing the steps (84 atoms): 2,216 s on 16 vCPUs (AMD EPYC).", "r²SCAN+rVV10 single point on a slab in our DFT code, with a search for lower electronic states, 2 runs (78 to 84 atoms): 201 to 259 s each on 16 vCPUs (Intel Xeon).", "optB88-vdW single point on a slab in our DFT code, with a search for lower electronic states, 2 runs (78 to 84 atoms): 203 to 204 s each on 16 vCPUs (Intel Xeon).", "RPBE single point on a slab in our DFT code, with a search for lower electronic states, 2 runs (78 to 84 atoms): 59 to 91 s each on 16 vCPUs (Intel Xeon).", "rev-vdW-DF2 force constants of an adsorbate by finite differences in our DFT code (84 atoms): 536 s on 16 vCPUs (AMD EPYC)."]}